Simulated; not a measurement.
{"formula": "La2InAlO6", "space_group": "P2_1/c", "property": "Bader charges", "method": {"name": "r²SCAN, with Bader's analysis of the density", "program": "our DFT code", "known_error": "In our tests on over 100 crystals, our DFT code's and VASP's mean charges of an element differed by 0.01 e in the median, and by about 0.3 e at most, in perchlorates, where our DFT code's match a calculation with all the electrons."}, "notes": ["A Bader charge is not an oxidation state: in a salt it's usually smaller, and in an alloy it also counts how the atoms share the space.", "Our own script averages the atoms' charges, and gives any maximum of the density on a bond between two like atoms of a non-metal or metalloid to those atoms.", "The remaining notes are on the crystal's structure and ground state.", "The gap in r²SCAN is typically 20 to 30% too narrow, by our tests."], "structure": {"cell": {"a": 5.592, "b": 5.634, "c": 9.676, "beta": 124.88}, "sites": [["La", "4e", 0.2594, 0.0341, 0.7505], ["In", "2a", 0, 0, 0], ["Al", "2d", 0.5, 0, 0.5], ["O", "4e", 0.1815, 0.0205, 0.2649], ["O", "4e", 0.2727, 0.7001, 0.0436], ["O", "4e", 0.3483, 0.2266, 0.0463]], "relaxed_in": "r²SCAN", "starting_structure": "a calculated one from the Alexandria database"}, "values": {"mean_charges_e": {"La": 2.14, "In": 1.93, "Al": 2.59, "O": -1.47}, "mean_basin_volumes_Å3": {"La": 17.6, "In": 10.8, "Al": 3.2, "O": 12.6}}, "ground_state": {"method": "r²SCAN", "program": "our DFT code", "energy_above_hull_meV_per_atom": 37, "magnetic_order": "none"}, "run_times": {"this_property": ["Our DFT code, r²SCAN single point with Bader charges (20 atoms, 150 k-points): 15 s on 16 vCPUs (AMD EPYC)."]}}